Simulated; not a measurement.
{"material": "rutile TiO₂ with 2 La for Ti and 1 O vacancy in 8 formula units, in the lowest arrangement found, as a (110) film at 0% biaxial strain", "wanted": "its permittivity, soft modes and gap, as a capacitor's dielectric", "series": ["rutile TiO₂ with 2 M for Ti and 1 O vacancy in 8 formula units, in the lowest arrangement found, as a (110) film at 0% biaxial strain: M changes", "rutile TiO₂ with 2 La for Ti and 1 O vacancy in 8 formula units, in the lowest arrangement found, as a (110) film under biaxial strain: the strain changes", "rutile TiO₂ with 2 La for Ti and 1 O vacancy in 8 formula units, in the lowest arrangement found, as a (hkl) film at 0% biaxial strain: the film's plane changes"], "method": "Plane-wave PAW DFT in VASP 6.6.1 (a patched build, r10), at 0 K and without spin, in a neutral periodic cell, Ti₆La₂O₁₅. It has a cutoff of 600 eV, mostly the GW potentials, a correction for Pulay stress, and 16 k-points, moved a quarter of a step off Γ. The learned potential PET-MAD relaxed all 16 distinct arrangements of the added and missing atoms, and the film keeps the stress-free cell's. It then searched for distortions from 33 shaken starts, and PBEsol relaxed its lowest minimum. The arrangements had two searches, of which the second and longer favoured symmetric ones, and replaced the first only if PBEsol put it 3 meV per formula unit lower. Each functional relaxed the atoms and the lattice itself, and went on downhill wherever a vibration at Γ was unstable, alone or with a strain, whose stiffness was taken from the learned potential. So only distortions with this cell's period were tried. The film is a bulk cell with no surfaces, which can stretch and shear out of its plane. Its strain is counted from the stress-free cell's lattice in the same functional, with the shear that its dopants' order gives it, and is positive in tension. Force constants are by central differences: along all 66 directions in PBEsol, and along the soft and polar ones (27 in r²SCAN+rVV10 and 19 in the LDA) in the others, with PBEsol's between the rest. Optical permittivities and Born charges are by perturbation theory, which VASP doesn't have for meta-GGAs. So each permittivity that is labelled r²SCAN+rVV10 has that functional's structure and forces, but PBEsol's optical part and Born charges on that structure. For fields of 1 MV/cm, the atoms are relaxed at fixed strain under the field's forces on their zero-field Born charges, with the symmetry that the field leaves. Gaps are on a finer mesh through Γ. A hybrid's is for the r²SCAN+rVV10 structure, as PBEsol's gap there plus the hybrid's change from it on a coarse mesh. The dielectric-dependent hybrid is PBE0 with its share of exact exchange set to 1 over PBEsol's mean optical permittivity there.", "definitions": "Permittivities are relative and at fixed strain, for one domain with classical ions at 0 K, and have no part from moving walls, hopping defects or carriers. a, b and c are the conventional axes of the ideal rutile structure, as this cell deforms them. Where it shears them, values along a, b and c are along the three perpendicular directions that lie nearest to them. A mean is a third of the trace. A numerical range is for every force constant being 0.1 eV/Å² stiffer or softer, and a permittivity is given as over a value where a direction that carries a dipole is too flat to resolve. The permittivity between two fields is the change in electric displacement over the change in field, each applied to the relaxed cell. An axis's soft mode is the lowest transverse vibration that gives at least a tenth of the ions' permittivity along it, or else the one that gives most. Where several give about a tenth, a slight change in the forces can change which that is. Even with no strain, a film's plane can split equal vibrations, and so their share. A negative frequency is an imaginary one. A polar distortion is one that allows a polarisation which the ions on their ideal sites wouldn't, and may be only a dopant's off-centring. Shifts are from the nearest ideal sites, less the anions' mean shift. Their polarisation has no part from the electrons, and includes that of the atoms that move around a dopant or vacancy, which isn't ferroelectricity. Space groups hold within 0.012 Å, and coordinations are Hoppe's effective ones. A cell's framework is the bonds of the cations on Ti's sites, up to 1.3 times each one's mean length. The cell counts as its phase while it keeps most of the ideal framework's bonds, gains few others, and keeps roughly its shape, so it may be tilted, distorted, or rebuilt around a dopant.", "known_errors": ["Against measurements, where the first method is judged by marks that were set beforehand. In these checks alone, a cell with any polar distortion counts as having a 1/ε of 0, since none of the measured crystals is ferroelectric.", "1/ε of rutile, anatase, SnO₂ and GeO₂ at room temperature, in r²SCAN+rVV10, PBEsol and the LDA: 7 values are off by a mean 27%, 31% and 21%, or with signs −23%, −31% and −19% (mark 20%). That misses.", "1/ε of rutile, titanates and BaZrO₃ under 50 K, in r²SCAN+rVV10, PBEsol and the LDA: 6 values are off by a mean 32%, 49% and 31%, or with signs −27%, −49% and −2.7% (mark 20%). That misses.", "1/ε between undoped oxides or their axes, in r²SCAN+rVV10, PBEsol and the LDA: 20 changes are off by 23%, 24% and 26% of their mean size (mark 50%); the sign is right in 20, 20 and 20 of 20 (mark 80%). That passes. Scored again afterwards, with each polar cell's own permittivity: 20 changes are off by 24%, 26% and 26% of their mean size; the sign is right in 20, 19 and 20 of 20.", "1/ε with doping or alloying, in rutile, perovskites and MgO, where Al in rutile has only a sign, in r²SCAN+rVV10, PBEsol and the LDA: 7 changes are off by 132%, 122% and 136% of their mean size (mark 50%); the sign is right in 8, 5 and 7 of 10 (mark 80%). That misses. Scored again afterwards, with each polar cell's own permittivity: 7 changes are off by 62%, 72% and 63% of their mean size; the sign is right in 8, 6 and 7 of 10.", "Anatase's soft mode under strain, with no measurement on strained rutile, in r²SCAN+rVV10, PBEsol and the LDA: 3 changes are off by 113%, 121% and 62% of their mean size (mark 50%); the sign is right in 3, 3 and 3 of 3 (mark 100%). That misses.", "SrTiO₃'s permittivity between ±1 MV/cm at room temperature, from a fit that is probably extrapolated, and which of two directions in rutile a field lowers more, in r²SCAN+rVV10, PBEsol and the LDA: 1 value is off by 39%, 54% and 17%, or with signs 39%, 54% and 17% (mark 30%); the sign is right in 1, 1 and 1 of 1 (mark 100%). That misses.", "Undoped oxides' soft modes at room temperature, in r²SCAN+rVV10, PBEsol and the LDA: 11 values are off by a mean 17%, 27% and 15%, or with signs −14%, −27% and −9% (mark 15%). That misses.", "Lattice constants from rutile to RuO₂, IrO₂ and SnO₂, in r²SCAN+rVV10, PBEsol and the LDA: 6 changes are off by 10%, 17% and 16% of their mean size (mark 20%); the sign is right in 6, 6 and 6 of 6 (mark 100%). That passes.", "Undoped oxides' lattice constants at room temperature, in r²SCAN+rVV10, PBEsol and the LDA: 12 values are off by a mean 0.2%, 0.3% and 1.2%, or with signs −0.2%, −0.3% and −1.2% (mark 0.5%). That passes.", "Undoped oxides' optical permittivity, which for the first method is PBEsol's on its structure, in r²SCAN+rVV10, PBEsol and the LDA: 7 values are off by a mean 15%, 16% and 15%, or with signs 15%, 16% and 15% (mark 10%). That misses.", "Undoped oxides' gaps, mostly optical ones, in HSE06, the dielectric-dependent hybrid, r²SCAN+rVV10, PBEsol and the LDA: 18 values are off by a mean 8%, 6%, 29%, 42% and 40%, or with signs −2.6%, 3.0%, −29%, −42% and −40% (mark 10%); 11 changes are off by 38%, 20%, 38%, 48% and 43% of their mean size (mark 50%); the sign is right in 10, 11, 10, 9 and 10 of 11 (mark 80%). That passes.", "Undoped rutile TiO₂ is much too soft here. Its permittivity in r²SCAN+rVV10 is about 270 along a and 440 along c, against a measured 90 and 167 at room temperature, and 115 and 251 at 4 K (Samara and Peercy). So it probably turns polar too readily with strain or dopants. In PBEsol even the stress-free crystal distorts, by its vibration at (½, ½, ¼), which the real one doesn't.", "A ferroelectric cell's permittivity is that of one frozen domain. So a dopant or strain that makes it more polar can lower it here, and yet raise it at room temperature, by bringing the Curie point nearer. No such permittivity has a check against measurements.", "A finer k-mesh moved a soft mode's force constant by up to 0.1 eV/Å² in rutile, anatase and SrTiO₃, which is about 3% of a permittivity of 100, and 30% of one of 1,000. Equivalent axes can differ by as much. Four cases were repeated whole on finer meshes, which moved their gaps by under 1%.", "In the first 63 repeats in Quantum ESPRESSO, with other potentials, PBEsol's 1/ε differed by a median 3%. Soft crystals differed more: KTaO₃'s permittivity was about 330 here and 2,500 there, and BaO's 109 and 75.", "A doped cell is one arrangement, and not an average over them. So the arrangement, and the cell's shape, can decide the sign of a change, and of a trend with the share.", "The learned potential slightly favours polar forms. Of the first 135 cells that were searched again from another seed, two ended lower, by 1 and 4 meV per formula unit. "], "static_permittivity_normal_to_the_film": {"r²SCAN+rVV10": 13.9, "PBEsol": 13.9, "LDA": 13.4}, "static_permittivity_along_a_b_c": {"r²SCAN+rVV10": [23.4, 22.7, 25.1], "PBEsol": [24.3, 23.6, 33.7], "LDA": [22.2, 21.5, 24.9]}, "mean_static_permittivity": {"r²SCAN+rVV10": 23.7, "PBEsol": 27.2, "LDA": 22.9}, "principal_static_permittivities": {"r²SCAN+rVV10": [13.7, 25.5, 32.0], "PBEsol": [13.6, 33.6, 34.4], "LDA": [13.3, 25.2, 30.1]}, "optical_permittivity_along_a_b_c": {"PBEsol on the r²SCAN+rVV10 structure": [5.05, 4.95, 5.43], "PBEsol": [5.03, 4.95, 5.47], "LDA": [5.13, 5.01, 5.51]}, "normal to the film": {"static_permittivity's_numerical_range": {"r²SCAN+rVV10": [13.7, 14.1], "PBEsol": [13.7, 14.1], "LDA": [13.3, 13.6]}, "permittivity_between_fields_of_±1_MV_per_cm": {"r²SCAN+rVV10": 13.9, "PBEsol": 13.9, "LDA": 13.4}, "polarisation_gained_in_each_field_uC_per_cm2": {"r²SCAN+rVV10": [1.14, 1.14], "PBEsol": [1.14, 1.14], "LDA": [1.1, 1.1]}, "energy_stored_in_each_field_J_per_cm3": {"r²SCAN+rVV10": [0.57, 0.57], "PBEsol": [0.57, 0.57], "LDA": [0.55, 0.55]}}, "soft_mode_along_a_b_c_per_cm": {"r²SCAN+rVV10": [321, 182, 208], "PBEsol": [226, 180, 119], "LDA": [227, 180, 356]}, "its_share_of_the_ions'_permittivity": {"r²SCAN+rVV10": [0.11, 0.13, 0.12], "PBEsol": [0.12, 0.12, 0.11], "LDA": [0.12, 0.14, 0.12]}, "the_cell's_lowest_and_highest_optical_vibration_per_cm": {"PBEsol": [86, 837]}, "gap_eV": {"r²SCAN+rVV10": 3.07, "PBEsol": 2.65, "LDA": 2.65, "HSE06": 4.32, "dielectric-dependent hybrid": 4.54}, "dielectric-dependent_hybrid's_share_of_exact_exchange": 0.195, "space_group": {"r²SCAN+rVV10": "P1, with a polar distortion", "PBEsol": "P1, with a polar distortion", "LDA": "P1, with a polar distortion"}, "a_b_c_A": {"r²SCAN+rVV10": [5.064, 5.003, 3.116], "PBEsol": [5.124, 5.105, 3.043], "LDA": [5.042, 4.974, 3.06]}, "angles_deg": {"r²SCAN+rVV10": [85.4, 85.8, 78.1], "PBEsol": [86.2, 86.1, 76.5], "LDA": [85.4, 85.7, 77.7]}, "volume_per_formula_unit_A3": {"r²SCAN+rVV10": 38.43, "PBEsol": 38.57, "LDA": 37.31}, "mean_polar_shift_of_Ti_along_a_b_c_A": {"r²SCAN+rVV10": [0.021, 0.028, 0.056], "PBEsol": [0.031, 0.04, 0.027], "LDA": [0.023, 0.033, 0.047]}, "polarisation_of_the_ions'_shifts_by_formal_charges_uC_per_cm2": {"r²SCAN+rVV10": 8.8, "PBEsol": 6.2, "LDA": 7.9}, "as_a_film": {"normal_along_a_b_c": [0.7, 0.71, -0.05], "mean_stress_in_the_plane_GPa": {"r²SCAN+rVV10": 0.0, "PBEsol": 0.0, "LDA": 0.0}, "energy_over_the_stress-free_cell_meV_per_formula_unit": {"r²SCAN+rVV10": 0.0, "PBEsol": 0.0, "LDA": 0.0}}, "what_explains_them_in_r²SCAN+rVV10": {"by_element": {"Ti": {"mean_bond_A": 1.895, "shortest_bond_A": 1.73, "coordination": 4.8, "largest_shift_A": 0.75, "mean_PBEsol_born_charge_along_a_b_c_e": [4.81, 4.7, 5.52]}, "La": {"mean_bond_A": 2.414, "shortest_bond_A": 2.313, "coordination": 5.9, "largest_shift_A": 0.79, "mean_PBEsol_born_charge_along_a_b_c_e": [4.4, 4.2, 4.65]}, "O": {"largest_shift_A": 0.77, "mean_PBEsol_born_charge_along_a_b_c_e": [-2.51, -2.44, -2.83]}}, "framework's_bonds": {"ideal": 45, "lost": 3, "new": 4}, "cations_on_the_sites_beside_each_anion_vacancy": ["La Ti Ti"], "valence_edge": {"over_the_mean_potential_at_the_oxygen_cores_eV": 122.25, "elements'_shares": {"O": 0.96}}, "conduction_edge": {"over_the_mean_potential_at_the_oxygen_cores_eV": 125.32, "elements'_shares": {"Ti": 0.89, "O": 0.1}}}, "changes": {"from": "rutile TiO₂ with 2 La for Ti and 1 O vacancy in 8 formula units, in the lowest arrangement found, stress-free", "1000 over the mean static permittivity": {"r²SCAN+rVV10": 0.0, "PBEsol": 0.0, "LDA": 0.0, "methods_agree_on_the_sign": "too close to tell"}, "the gap, in eV": {"r²SCAN+rVV10": 0.0, "PBEsol": 0.0, "LDA": 0.0, "HSE06": 0.0, "dielectric-dependent hybrid": 0.0, "methods_agree_on_the_sign": "too close to tell"}}, "r²SCAN+rVV10_structure": {"cell_A": [[5.555, 5.492, 0.376], [4.513, -4.452, -0.018], [-5.247, -0.757, -6.403]], "fractional_positions": {"Ti": "0.4280 0.8933 0.7861; 0.1129 0.6240 0.2482; 0.8208 0.3458 0.6999; 0.1678 0.2638 0.5226; 0.6456 0.1152 0.2273; 0.5820 0.4877 0.9813", "La": "0.0891 0.9892 0.0398; 0.6308 0.7519 0.4489", "O": "0.3740 0.1840 0.7514; 0.3699 0.5696 0.7554; 0.3828 0.7525 0.5206; 0.1110 0.3544 0.3096; 0.0905 0.9405 0.3208; 0.2155 0.6010 0.1051; 0.9036 0.0995 0.7597; 0.8528 0.6477 0.7286; 0.5682 0.1767 0.4324; 0.9343 0.2699 0.5181; 0.6442 0.4058 0.2022; 0.3612 0.9985 0.9905; 0.6963 0.0013 0.9923; 0.6592 0.8009 0.1949; 0.8046 0.4766 0.9645"}}, "notes_on_the_results": {"doubts": ["The rutile cell is partly rebuilt, since its framework has 4 bonds that the ideal phase lacks.", "The dopants have one of several orientations to the film, the same at every strain. In the stress-free cell, PBEsol's permittivity is 13.9 normal to this plane, and 13.9 to 33.8 over the planes that are equivalent without dopants or distortions."]}, "run_times": ["a search with the learned potential PET-MAD, 2 runs (23 atoms): 86 to 201 s each on 16 vCPUs (AMD EPYC).", "a search with the learned potential PET-MAD (23 atoms): 146 s on 32 vCPUs (Intel Xeon).", "PBEsol relaxation in VASP, 7 runs (23 atoms): 248 to 482 s each on 16 vCPUs (AMD EPYC, Intel Xeon).", "PBEsol forces on displaced atoms in VASP, 20 runs (23 atoms): 953 to 1,911 s each on 16 vCPUs (AMD EPYC, Intel Xeon).", "r²SCAN+rVV10 relaxation in VASP, 6 runs (23 atoms): 910 to 1,497 s each on 16 vCPUs (AMD EPYC, Intel Xeon).", "PBEsol permittivity and Born charges by perturbation theory in VASP, 3 runs (23 atoms): 1,589 to 1,688 s each on 16 vCPUs (AMD EPYC, Intel Xeon).", "r²SCAN+rVV10 forces on displaced atoms in VASP, 34 runs (23 atoms): 549 to 1,991 s each on 16 vCPUs (AMD EPYC, Intel Xeon).", "r²SCAN+rVV10 relaxation under constant forces in VASP, 2 runs (23 atoms): 1,198 to 1,889 s each on 16 vCPUs (AMD EPYC).", "r²SCAN+rVV10 levels on a fine mesh in VASP (23 atoms): 732 s on 16 vCPUs (Intel Xeon).", "PBEsol relaxation under constant forces in VASP, 2 runs (23 atoms): 516 to 591 s each on 16 vCPUs (AMD EPYC).", "PBEsol levels on a fine mesh in VASP, 3 runs (23 atoms): 283 to 478 s each on 16 vCPUs (AMD EPYC, Intel Xeon).", "LDA relaxation in VASP, 2 runs (23 atoms): 498 to 1,185 s each on 16 vCPUs (AMD EPYC).", "LDA forces on displaced atoms in VASP, 10 runs (23 atoms): 241 to 1,541 s each on 16 vCPUs (AMD EPYC, Intel Xeon).", "LDA permittivity and Born charges by perturbation theory in VASP (23 atoms): 2,294 s on 16 vCPUs (Intel Xeon).", "LDA relaxation under constant forces in VASP, 2 runs (23 atoms): 306 to 364 s each on 16 vCPUs (AMD EPYC).", "LDA levels on a fine mesh in VASP (23 atoms): 357 s on 16 vCPUs (AMD EPYC).", "HSE06 single point in VASP, 2 runs (23 atoms): 655 to 808 s each on 32 vCPUs (AMD EPYC).", "dielectric-dependent hybrid single point in VASP (23 atoms): 846 s on 32 vCPUs (AMD EPYC).", "a relaxation with the learned potential PET-MAD (23 atoms): 42 s on 8 vCPUs (Intel Xeon)."]}